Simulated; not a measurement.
{"formula": "ThWO4(TeO3)", "space_group": "P2_1/c", "property": "spin–orbit splittings at the band edges", "method": {"name": "r²SCAN with spin–orbit coupling", "program": "dft", "known_error": "In our tests on 11 semiconductors with no atom heavier than tellurium, r²SCAN's split-off energies were typically 5% under the measured ones (in Carrier and Wei, arXiv:cond-mat/0403409), while its gaps are usually too narrow, and its spin splittings have had only one test against measurement (Sakano et al., arXiv:1205.3005)."}, "notes": ["The bands, and so the gap, were made self-consistent with spin–orbit coupling, with no atom moved.", "The crystal has an inversion, which with time reversal keeps every level twofold, so no band's spins are split.", "The remaining notes are on the crystal's structure and ground state.", "In a wide-gap oxide of Ti, V, Nb, Ta, Mo or W, the gap in r²SCAN is typically 0 to 15% below the measured edge of absorption, by our tests."], "values": {"r²SCAN_gap_without_the_coupling_eV": 3.74, "r²SCAN_gap_with_the_coupling_eV": 3.68, "valence_top_at": "Γ", "conduction_bottom_at": "Γ", "valence_spin_splitting_meV": 0, "valence_spin_splitting_coefficient_α_eV_Å": 0, "conduction_spin_splitting_meV": 0, "conduction_spin_splitting_coefficient_α_eV_Å": 0}, "structure": {"cell": {"a": 4.129, "b": 8.567, "c": 15.392, "beta": 92.88}, "sites": [["Th", "4e", 0.0037, 0.1373, 0.2752], ["W", "4e", 0.1046, 0.151, 0.5548], ["Te", "4e", 0.4167, 0.575, 0.6074], ["O", "4e", 0.003, 0.0868, 0.4357], ["O", "4e", 0.0078, 0.096, 0.848], ["O", "4e", 0.0281, 0.1477, 0.0405], ["O", "4e", 0.0374, 0.1366, 0.6758], ["O", "4e", 0.4726, 0.6458, 0.9449], ["O", "4e", 0.4909, 0.7333, 0.1688], ["O", "4e", 0.4934, 0.0699, 0.1991]], "relaxed_in": "r²SCAN", "starting_structure": "a measured one from the Crystallography Open Database"}, "ground_state": {"method": "r²SCAN", "program": "dft", "energy_above_hull_meV_per_atom": 0, "magnetic_order": "none"}, "notes_on_the_results": {"notes": ["Without the coupling, neither edge is a threefold level that lies clear of the other bands, so no split-off energy is given."]}, "run_times": {"this_property": ["r²SCAN+SOC single point with band energies (40 atoms, 16 k-points, with a search for the band edges over many further k-points): 43 s on 16 vCPUs (AMD EPYC)."]}}